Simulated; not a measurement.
{"formula": "BaSrYBiO6", "space_group": "P222", "property": "orbital make-up of the electronic states", "method": {"name": "r²SCAN, with Löwdin's projections of the states", "program": "our DFT code", "known_error": "In our tests on 61 crystals, our DFT code and VASP agreed within 0.05 eV on a centre and 1 point on a share nine times in ten, but another choice of orbitals often changes a share by 10 to 60% of itself, and typically moves a centre by 0.1 eV, or by 0.3 for an early metal's d and 0.7 for a metal's p."}, "notes": ["Our DFT code projects the states on free atoms' orbitals, made orthogonal by Löwdin's method, and our own script averages over energy, so counts and shares are approximate.", "A shell's centre is the mean energy of the middle 80% of its filled states, over all its element's atoms, and its marks are the means around their 10% and 90% points. Its count includes its share of the bonds, so a formally empty shell has one too.", "What a shell has below the lowest energy that is counted, as in the 2s bands of N, O and F, is left out, so its count can be short.", "Energies are from the valence-band top, and states are counted down to −12 eV, or −17 for Ba 5p and Bi 6s. A shell may have gaps between its marks, so its centre is a mean and needn't be a level. Weight in a distant band can pull a mark far out, and the centre too.", "The shares of the highest filled and the lowest empty state are means over any states that are degenerate with them. Those within 0.3 eV can differ, since a flatter band nearby can outweigh that state.", "The rest of the states lies in shells that aren't named, such as most elements' outer s, or in no orbital, as between the atoms. Most metals' empty p shells aren't projected on, so their neighbours' counts and shares take in part of that weight.", "The empty d shells of Ba and Sr are projected on for the shares, and not for the counts.", "The d shells of Ba, Sr and Y are wide enough to take in part of the neighbours' states, so their weight in the filled states can be too high.", "These states are calculated without spin–orbit coupling, which would split Ba 5p and Bi 6p.", "The remaining notes are on the crystal's structure and ground state.", "The gap in r²SCAN is typically 20 to 30% too narrow, by our tests."], "caution": "The crystal's structure or ground state is in some doubt; see the notes after the results.", "values": {"filled_shells": {"Ba 5p": {"electrons_per_atom": 5.9, "centre_eV": -10.5, "lower_mark_eV": -10.7, "upper_mark_eV": -9.8}, "Y 4d": {"electrons_per_atom": 1.3, "centre_eV": -2.09, "lower_mark_eV": -4.7, "upper_mark_eV": -1.0}, "Bi 6s": {"electrons_per_atom": 0.9, "centre_eV": -8.14, "lower_mark_eV": -8.5, "upper_mark_eV": -8.0}, "Bi 6p": {"electrons_per_atom": 1.1, "centre_eV": -3.55, "lower_mark_eV": -3.9, "upper_mark_eV": -2.9}, "O 2p": {"electrons_per_atom": 5.1, "centre_eV": -1.39, "lower_mark_eV": -3.6, "upper_mark_eV": -0.4}}, "shares_within_0.3_eV_of_the_valence_band_top_percent": {"O 2p": 96, "Ba 5d": 1, "Sr 4d": 1, "the rest": 2}, "shares_within_0.3_eV_of_the_conduction_band_bottom_percent": {"O 2p": 43, "Bi 6s": 31, "Y 4d": 14, "Sr 4d": 1, "Ba 5d": 1, "the rest": 10}, "shares_of_the_highest_filled_state_percent": {"O 2p": 98, "the rest": 2}, "shares_of_the_lowest_empty_state_percent": {"O 2p": 39, "Bi 6s": 33, "Y 4d": 18, "Sr 4d": 1, "Ba 5d": 1, "the rest": 8}}, "structure": {"cell": {"a": 8.522, "b": 8.535, "c": 8.487}, "sites": [["Ba", "1a", 0, 0, 0], ["Ba", "1b", 0.5, 0, 0], ["Ba", "1c", 0, 0.5, 0], ["Ba", "1g", 0, 0.5, 0.5], ["Sr", "1d", 0, 0, 0.5], ["Sr", "1e", 0.5, 0.5, 0], ["Sr", "1f", 0.5, 0, 0.5], ["Sr", "1h", 0.5, 0.5, 0.5], ["Y", "4u", 0.2517, 0.2498, 0.7479], ["Bi", "4u", 0.2523, 0.2496, 0.253], ["O", "4u", 0.0083, 0.2681, 0.2192], ["O", "4u", 0.2096, 0.214, 0.4929], ["O", "4u", 0.239, 0.0073, 0.2174], ["O", "4u", 0.2727, 0.4923, 0.2886], ["O", "4u", 0.2906, 0.2836, 0.0092], ["O", "4u", 0.493, 0.2285, 0.2957]], "relaxed_in": "r²SCAN", "starting_structure": "a calculated one from the Materials Project"}, "ground_state": {"method": "r²SCAN", "program": "our DFT code", "energy_above_hull_meV_per_atom": 18, "magnetic_order": "none"}, "notes_on_the_results": {"notes": ["The highest energy at which Ba 5p holds most of the states is −10.19 eV, and the next band begins 1.75 eV above that.", "The remaining notes are on the crystal's structure and ground state.", "Learned potentials relaxed some other structures of this formula and put them higher, and DFT didn't calculate them, so one may still be lower."]}, "run_times": {"this_property": ["Our DFT code, r²SCAN single point with density of states, 2 runs (40 atoms, 3×3×3 k-mesh, 7×7×7 k-mesh for the density of states): 3.0 to 3.8 min each on 16 vCPUs (AMD EPYC).", "Of these, the runs added for the analysis of the shells (methods run: r²SCAN) used 60 vCPU-minutes.", "Of these, the runs added for the analysis of the band edges (methods run: r²SCAN) used 48 vCPU-minutes.", "A calculation may also rest on runs that weren't added for it."]}}